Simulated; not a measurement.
{"formula": "KLi2AcCl6", "space_group": "R3", "property": "band gap", "method": {"name": "HSE06, without phonons or spin–orbit coupling, but for the values that name the coupling", "program": "dft"}, "notes": ["The change that spin–orbit coupling makes to the gap is from HSE06 made self-consistent with it."], "values": {"band_gap_eV": 6.18, "gap_type": "direct", "valence_top_at": "Γ", "conduction_bottom_at": "Γ", "least_direct_gap_eV": 6.18, "band_gap_with_spin_orbit_eV": 6.15, "least_direct_gap_with_spin_orbit_eV": 6.15}, "structure": {"cell": {"a": 6.959, "c": 16.819}, "sites": [["K", "3a", 0, 0, 0], ["Li", "3a", 0, 0, 0.2399], ["Li", "3a", 0, 0, 0.7428], ["Ac", "3a", 0, 0, 0.5215], ["Cl", "9b", -0.0002, 0.5914, 0.4867], ["Cl", "9b", 0.1018, 0.341, 0.3177]], "relaxed_in": "r²SCAN+rVV10", "starting_structure": "a calculated one from the Alexandria database"}, "ground_state": {"method": "r²SCAN+rVV10", "program": "dft", "energy_above_hull_meV_per_atom": 80, "band_gap_eV": 5.47, "band_gap_with_spin_orbit_eV": 5.44, "magnetic_order": "none"}, "notes_on_the_results": {"on_the_method": {"known_error": "In our tests on 19 halides to which it gave over 6 eV, HSE06 was 2 eV narrower than the measured gap on average."}}, "run_times": {"this_property": ["HSE06 single point with band energies (10 atoms, 3×3×3 k-mesh, bands at 3 k-points): 35 s on 16 vCPUs (Intel Xeon).", "HSE06 single point (10 atoms, 16 k-points): 23 s on 16 vCPUs (Intel Xeon).", "HSE06+SOC single point (10 atoms, 16 k-points): 2.6 min on 16 vCPUs (Intel Xeon).", "Together these used 58 vCPU-minutes."]}}